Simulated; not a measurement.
{"formula": "HgZn2Br6", "space_group": "C2/c", "property": "electric field gradients and quadrupole couplings", "method": {"name": "r²SCAN+rVV10", "program": "dft", "known_error": "These runs use's own PAW data, which differ from the ground state's."}, "notes": ["The gradients are for atoms at rest. Vzz is the tensor's principal value of largest size. A coupling is the size of eQVzz/h, for the isotope's tabulated quadrupole moment Q (Stone, IAEA, INDC(NDS)-0833, 2021). A site's number counts its element's sites in the structure's order.", "Spin–orbit coupling is left out, which can move the gradients at and beside Hg. In our tests it moved some heavy elements' by next to nothing, and Bi's in Bi₂Se₃ by over half.", "We haven't compared a gradient at Hg with measurement, so the known error doesn't cover it.", "The remaining notes are on the crystal's structure and ground state.", "The gap of a halide in r²SCAN+rVV10 is typically 25 to 35% too narrow, by our tests.", "With spin–orbit coupling a gap in r²SCAN+rVV10 is usually too narrow, so it needn't be nearer the real one than the gap without."], "caution": "Some of these results are doubtful; see the notes after them.", "structure": {"cell": {"a": 13.959, "b": 12.55, "c": 6.594, "beta": 112.65}, "sites": [["Hg", "4e", 0, 0.1873, 0.25], ["Zn", "8f", 0.1985, 0.4187, 0.2967], ["Br", "8f", 0.1187, 0.0752, 0.6117], ["Br", "8f", 0.1279, 0.2612, 0.0791], ["Br", "8f", 0.1317, 0.4193, 0.5829]], "relaxed_in": "r²SCAN+rVV10", "starting_structure": "a calculated one from the Alexandria database"}, "values": {"sites": {"Hg": {"Vzz_1e21_V_per_m2": 17.5, "asymmetry": 0.92, "Vzz_axis": "along b", "isotope": "201Hg", "quadrupole_coupling_size_MHz": 163, "highest_NQR_line_MHz": 92.4}, "Zn": {"Vzz_1e21_V_per_m2": -1.84, "asymmetry": 0.88, "isotope": "67Zn", "quadrupole_coupling_size_MHz": 5.43, "highest_NQR_line_MHz": 1.47}, "Br1": {"Vzz_1e21_V_per_m2": -27.5, "asymmetry": 0.9, "isotope": "79Br", "quadrupole_coupling_size_MHz": 205, "highest_NQR_line_MHz": 116}, "Br2": {"Vzz_1e21_V_per_m2": -31.6, "asymmetry": 0.71, "isotope": "79Br", "quadrupole_coupling_size_MHz": 236, "highest_NQR_line_MHz": 128}, "Br3": {"Vzz_1e21_V_per_m2": -25.9, "asymmetry": 0.61, "isotope": "79Br", "quadrupole_coupling_size_MHz": 193, "highest_NQR_line_MHz": 102}}}, "ground_state": {"method": "r²SCAN+rVV10", "program": "dft", "energy_above_hull_meV_per_atom": 24, "magnetic_order": "none"}, "notes_on_the_results": {"notes": ["Where the asymmetry is near 1, Vzz's sign and axis say little.", "The remaining notes are on the crystal's structure and ground state.", "The crystal's relaxation moved far from the starting structure."]}, "run_times": {"this_property": ["r²SCAN+rVV10 single point with electric field gradients (18 atoms, 75 k-points): 19 s on 4 vCPUs (Intel Xeon)."]}}